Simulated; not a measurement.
{"formula": "Ni3Cu13", "space_group": "Amm2", "property": "plasma frequency and Fermi velocity", "method": {"name": "r²SCAN", "program": "The DFT code and BoltzTraP2 26.3.1", "known_error": "In our tests on 28 metals, its plasma frequencies missed the measured ones by 13% in the median and were mostly too high, most of all in the magnets Fe and FeSn, at 1.7 and 2.6 times the measured."}, "notes": ["BoltzTraP2 interpolated the bands from 3445 irreducible k-points. The sums over the Fermi surface are at 300 K, without spin–orbit coupling. The plasma frequency is Drude's, unscreened. All electrons are taken to have one mean free path λ, which isn't calculated. Correlations that make electrons heavier are left out."], "structure": {"cell": {"a": 4.998, "b": 8.261, "c": 8.697}, "sites": [["Ni", "2a", 0, 0, 0], ["Ni", "4c", 0.2489, 0, 0.2452], ["Cu", "2a", 0, 0, 0.4944], ["Cu", "2b", 0.5, 0, 0.4938], ["Cu", "2b", 0.5, 0, 0.9984], ["Cu", "4c", 0.249, 0, 0.7473], ["Cu", "4d", 0, 0.2473, 0.162], ["Cu", "4e", 0.5, 0.2484, 0.1632], ["Cu", "8f", 0.2486, 0.2497, 0.9118]], "relaxed_in": "r²SCAN", "starting_structure": "a calculated one from the Alexandria database"}, "values": {"plasma_frequency_eV": 5.84, "rms_fermi_velocity_1e5_m_per_s": 5.71, "resistivity_times_mean_free_path_1e-16_ohm_m2": 8.6, "lowest_plasma_frequency_eV": 5.62, "highest_plasma_frequency_eV": 6.1, "resistivity_times_mean_free_path_along_best_axis_1e-16_ohm_m2": 7.63, "resistivity_times_mean_free_path_along_worst_axis_1e-16_ohm_m2": 9.95}, "ground_state": {"method": "r²SCAN", "program": "dft", "energy_above_hull_meV_per_atom": 27, "magnetic_order": "none"}, "notes_on_the_results": {"notes": ["The plasma frequency is 6.10 eV along a, 5.79 along c and 5.62 along b, with a root mean square of 5.84. On their own k-mesh, these sums have 0.45 states per eV and atom at the Fermi level.", "The resistivity times λ is 7.63 × 10⁻¹⁶ Ω m² along a, 8.51 along c and 9.95 along b, with a harmonic mean of 8.60."]}, "run_times": {"this_property": ["r²SCAN single point with band energies, 17 runs (16 atoms, 250 k-points): from 14 s (bands at 84 k-points) to 2.9 min (bands at 492 k-points) on 16 vCPUs, summing to 16 min.", "BoltzTraP2, band interpolation and Boltzmann transport, 4 runs (16 atoms, 8 bands): from 7 s (84 irreducible k-points) to 19 s (1,305 irreducible k-points) on 4 vCPUs (AMD EPYC), summing to 45 s.", "BoltzTraP2, band interpolation and Boltzmann transport (16 atoms, 8 bands, 3,445 irreducible k-points): 51 s on 32 vCPUs (AMD EPYC).", "Together these used 4.8 vCPU-hours."]}}